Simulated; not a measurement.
{"formula": "Li4Zn2F9", "space_group": "P-3c1", "property": "electric field gradients and quadrupole couplings", "method": {"name": "r²SCAN", "program": "dft", "known_error": "In our tests on 74 crystals, none a known magnet or with a U, 83 quadrupole couplings lay typically 10% from the measured ones, but small ones can be far off, and in four salts with nearly degenerate d orbitals Fe's Mössbauer splittings were mostly 1.6 to 3 times too large."}, "notes": ["The gradients are for atoms at rest. Vzz is the tensor's principal value of largest size. A coupling is the size of eQVzz/h, for the isotope's tabulated quadrupole moment Q (Stone, IAEA, INDC(NDS)-0833, 2021). A site's number counts its element's sites in the structure's order.", "The gradients are those of the magnetic state, whose order, uneven filling of the orbitals or slight distortion can give a site a gradient or an asymmetry that the structure's symmetry forbids. Where it makes a site's atoms differ, the largest is given. An NQR line leaves out the hyperfine field of that order, which would split it.", "The remaining notes are on the crystal's structure and ground state.", "Without a U, r²SCAN can turn an insulating oxide or halide with moments into a metal.", "r²SCAN can give a metal moments that are too large, or that the real one lacks, and can choose the wrong order."], "caution": "Some of these results are doubtful; see the notes after them.", "structure": {"cell": {"a": 4.999, "c": 13.636}, "sites": [["Li", "4d", "1/3", "2/3", 0.0159], ["Li", "4d", "1/3", "2/3", 0.3166], ["Zn", "4c", 0, 0, 0.1447], ["F", "6f", 0.2988, 0, 0.25], ["F", "12g", 0.0236, 0.3567, 0.9162]], "relaxed_in": "r²SCAN", "starting_structure": "a calculated one from the Alexandria database"}, "values": {"sites": {"Li1": {"Vzz_1e21_V_per_m2": 0.02}, "Li2": {"Vzz_1e21_V_per_m2": -0.01}, "Zn": {"Vzz_1e21_V_per_m2": 0.71, "asymmetry": 0.0, "Vzz_axis": "along c", "isotope": "67Zn", "quadrupole_coupling_size_MHz": 2.08, "highest_NQR_line_MHz": 0.624}, "F1": {"Vzz_1e21_V_per_m2": 6.46, "asymmetry": 0.91}, "F2": {"Vzz_1e21_V_per_m2": 10.0, "asymmetry": 0.21}}}, "ground_state": {"method": "r²SCAN", "program": "dft", "energy_above_hull_meV_per_atom": 29, "magnetic_order": "ferromagnetic", "kind_of_order_is_decided_in_this_method": false}, "notes_on_the_results": {"notes": ["At Li1, Li2, F1 and F2, a coarser mesh of k-points may change the gradient by up to a quarter, or by 0.04 × 10²¹ V/m² where it is small.", "At Li1 the asymmetry comes out as 0.00, and 7Li's coupling and highest NQR line as 0.017 and 0.008 MHz. Only Vzz is given as a value, and it shows only that the gradient is near zero, since in a metal so small a one may be mostly the k-mesh's noise.", "At Li2 the asymmetry comes out as 0.00, and 7Li's coupling and highest NQR line as 0.012 and 0.006 MHz. Only Vzz is given as a value, and it shows only that the gradient is near zero, since in a metal so small a one may be mostly the k-mesh's noise.", "Where the asymmetry is near 1, Vzz's sign and axis say little.", "The remaining notes are on the crystal's structure and ground state.", "The ground state's Fermi level lies about 0.2 eV below a gap of about 6.8 eV, with 2 holes between them for every 30 atoms."]}, "run_times": {"this_property": ["r²SCAN single point with electric field gradients, 2 runs (30 atoms, spin-polarised): 41 s (225 k-points) and 60 s (432 k-points) on 16 vCPUs (Intel Xeon)."]}}